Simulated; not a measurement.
{"formula": "CsCr(CO3)2", "space_group": "R-3", "property": "lattice thermal conductivity", "of": {"temperature_K": 600}, "method": {"name": "the phonons' Boltzmann equation with three-phonon, four-phonon and isotope scattering but none by spins, and wave-like tunnelling between branches, on forces from r²SCAN+U", "program": "The DFT code, phono3py 4.13 and FourPhonon 1.3, with our own scripts for the force constants", "known_error": "In our test of r²SCAN near 300 K on 7 crystals with such strongly damped phonons, it was typically a factor of 1.4 from the measured value, and mostly too low. None of those was a metal or a magnet, or held hydrogen."}, "notes": ["The crystal is taken as perfectly ordered, and any mixing of its elements on one kind of site, as in a solid solution, would usually lower the conductivity, and greatly if their masses differ widely.", "The conductivity is a mean over directions, for the perfect lattice as it is at 0 K, whether or not that survives to this temperature.", "The force constants were fitted to the forces in 142 randomly displaced supercells, with Born charges found by perturbation theory with PBEsol+U, on the crystal as relaxed in that, with a U of 2.8 eV on Cr.", "The forces are those of the ferromagnetic state that was calculated, at 0 K. Heat that the spins carry is left out, and so is their scattering of phonons. That scattering would lower the lattice's part, above all where the spins are disordered. In our test at 300 K, MnF₂, MnO and MnTe, and NiO and Fe₂O₃ with a U, came out at 0.7 to 1.4 times their measured conductivities, but Cr₂O₃ at 3.4 times.", "The strongest bonds set the cubic forces' share, which says little of a loosely held atom.", "The carriers' medians are weighted by the heat that each mode carries, and that of the free path needn't be the product of the other two. These medians follow whichever modes still carry the heat, so more scattering can raise them.", "The carriers' speed along a direction is only its part that way, and the figures that name no direction are of the mean.", "Branches are counted from the lowest at each wavevector.", "The phonons' mesh has 1,089 wavevectors, and a listed mode's share of the heat is that of all its equivalent wavevectors together. The modes nearest Γ also stand for the longer waves that the mesh misses, so their shares, and those of the lowest frequencies, depend on the mesh. The four-phonon rates are sampled at random, so the lifetime and share of a mode that is scattered mostly that way can be far off.", "Tunnelling between branches is in the conductivity, and is left out of the shares of the heat and of the medians.", "The heat capacity and the diffusivity too are the vibrations' alone.", "Wavevectors q are in the reciprocal axes of the conventional cell.", "The remaining notes are on the crystal's structure and ground state.", "In our tests on oxides, the gap in r²SCAN with a U missed measured ones by 0.5 eV on average, and was about as often too wide as too narrow.", "r²SCAN+U can choose the wrong magnetic order, or give one to a crystal that really has none."], "caution": "Some of these results are doubtful; see the notes after them.", "values": {"conductivity_W_per_m_K": 1.7, "conductivity_by_axis_W_per_m_K": {"a": 2.2, "b": 2.2, "c": 0.81}, "isotopically_pure_conductivity_W_per_m_K": 1.7, "conductivity_in_100_nm_grains_W_per_m_K": 1.5, "conductivity_by_axis_within_one_100_nm_grain_W_per_m_K": {"a": 2.0, "b": 2.0, "c": 0.63}, "frequency_below_which_heat_is_carried_in_100_nm_grains_cm-1": {"50%": 90, "90%": 264}, "percent_of_heat_by_the_lowest_three_branches_in_100_nm_grains": 39, "lattice_thermal_diffusivity_mm2_per_s": 0.69, "isochoric_heat_capacity_MJ_per_m3_K": 2.48, "heat_carriers": {"median_free_path_nm": 5.3, "median_speed_km_per_s": 2.8, "median_lifetime_ps": 2.4, "percent_of_heat_capacity_that_carries_half_the_heat": 1.9}, "heat_carriers_along_the_best_direction": {"median_speed_km_per_s": 2.4, "median_lifetime_ps": 1.5, "percent_of_heat_capacity_that_carries_half_the_heat": 1.3}, "heat_carriers_along_the_worst_direction": {"median_speed_km_per_s": 2.1, "median_lifetime_ps": 6.4, "percent_of_heat_capacity_that_carries_half_the_heat": 0.11}, "frequency_below_which_heat_is_carried_cm-1": {"50%": 77, "90%": 256}, "percent_of_heat_by_frequency_cm-1": {"0 to 50": 36, "50 to 100": 20, "100 to 150": 21, "150 to 200": 7, "200 to 250": 5, "250 to 300": 3, "300 to 350": 1, "350 to 400": 1, "400 to 450": 3, "over 450": 2}, "percent_of_heat_by_branch": {"1": 13, "2": 15, "3": 17, "4": 7, "5": 18, "6": 12, "7 to 30": 18}, "modes_that_carry_the_most_heat": [{"branch": 3, "at": "q = (1/11, 0, 0)", "equivalent_wavevectors": 6, "frequency_cm-1": 40, "speed_km_per_s": 4.1, "lifetime_ps": 9.7, "percent_of_heat": 4.0}, {"branch": 3, "at": "q = (0, 0, 1/3)", "equivalent_wavevectors": 2, "frequency_cm-1": 23, "speed_km_per_s": 4.3, "lifetime_ps": 29, "percent_of_heat": 3.2}, {"branch": 2, "at": "q = (1/11, 0, 1/3)", "equivalent_wavevectors": 6, "frequency_cm-1": 26, "speed_km_per_s": 3.0, "lifetime_ps": 17, "percent_of_heat": 2.9}, {"branch": 2, "at": "q = (1/11, 0, 0)", "equivalent_wavevectors": 6, "frequency_cm-1": 26, "speed_km_per_s": 3.2, "lifetime_ps": 11, "percent_of_heat": 2.8}, {"branch": 2, "at": "q = (0, 1/11, 1/3)", "equivalent_wavevectors": 6, "frequency_cm-1": 30, "speed_km_per_s": 3.2, "lifetime_ps": 9.4, "percent_of_heat": 1.9}, {"branch": 1, "at": "q = (1/11, 0, 0)", "equivalent_wavevectors": 6, "frequency_cm-1": 15, "speed_km_per_s": 2.2, "lifetime_ps": 15, "percent_of_heat": 1.7}, {"branch": 3, "at": "q = (0, 1/11, 1/3)", "equivalent_wavevectors": 6, "frequency_cm-1": 42, "speed_km_per_s": 3.6, "lifetime_ps": 6.5, "percent_of_heat": 1.6}, {"branch": 1, "at": "q = (1/11, 0, 1/3)", "equivalent_wavevectors": 6, "frequency_cm-1": 22, "speed_km_per_s": 2.7, "lifetime_ps": 11, "percent_of_heat": 1.5}], "heat_capacity_weighted_anharmonic_linewidth_percent_of_frequency": 4.7, "cubic_forces_at_classical_thermal_displacements_percent_of_harmonic": 19, "four_phonon_percent_of_heat_carrying_phonons_scattering": 24, "tunnelling_percent_of_conductivity": 18}, "structure": {"cell": {"a": 4.803, "c": 20.67}, "sites": [["Cs", "3a", 0, 0, 0], ["Cr", "3b", 0, 0, 0.5], ["C", "6c", 0, 0, 0.2193], ["O", "18f", 0.0442, 0.4286, 0.8882]], "relaxed_in": "r²SCAN+U (U = 1 eV on Cr)", "starting_structure": "a calculated one, made by putting other elements into a structure from the Materials Project or the Crystallography Open Database and relaxing it with the learned potential PET-OMat"}, "ground_state": {"method": "r²SCAN+U", "program": "dft", "energy_above_hull_meV_per_atom": 0, "magnetic_order": "ferromagnetic", "kind_of_order_is_decided_in_this_method": false}, "notes_on_the_results": {"notes": ["The conductivity would be 33% higher without four-phonon scattering, and 2% lower in the relaxation-time approximation.", "Our own correction for the longest sound waves, which phono3py's mesh samples poorly, gives 7% of the conductivity.", "The grains' walls are taken to scatter every phonon. The conductivity in grains includes 0.30 W/(m K) of tunnelling, which was calculated again with the walls' scattering added to the modes' widths. The values by axis within one grain include tunnelling.", "Tunnelling isn't calculated again for the mean values without four-phonon scattering and with one isotope of each element, but is held at 0.30 W/(m K).", "By the fitted force constants, the lowest optical mode at Γ is 66 cm⁻¹, moving the atoms mostly perpendicular to c, with 56% of its kinetic energy on Cs, 26% on O and 13% on Cr; and the lowest mode of the waves that double the cell, at q = (0, 0, 3/2), is 45 cm⁻¹, moving the atoms mostly perpendicular to c, with 56% of its kinetic energy on O, 30% on Cr and 14% on C. A mode can be low because its atoms are heavy, so these shares needn't show which atom is held most loosely.", "At 600 K its phonons are strongly damped. Heat then also shifts their frequencies, which is left out, and can change the value by a third or more.", "A separate calculation of its harmonic spectrum, by frozen waves, found no imaginary mode at its own wavevectors.", "The remaining notes are on the crystal's structure and ground state.", "The magnetic order is undecided, since the lowest states are too close to rank with confidence."]}, "run_times": {"this_property": ["Drawing of randomly displaced supercells: 2 s on 4 vCPUs (Intel Xeon).", "r²SCAN+U single point, 112 runs (spin-polarised): from 5 s (30 atoms, 12 k-points) to 29 s (50 atoms, 2×2×2 k-mesh) on 16 vCPUs, summing to 18 min.", "r²SCAN+U single point, 34 runs (spin-polarised): from 14 s (30 atoms, 6 k-points) to 51 s (40 atoms, 6 k-points) on 4 vCPUs (Intel Xeon), summing to 18 min.", "PBEsol+U single point, 2 runs (10 atoms, spin-polarised): 5 s (81 k-points) and 14 s (320 k-points) on 4 vCPUs (Intel Xeon).", "PBEsol+U relaxation (10 atoms, 81 k-points, spin-polarised, 6 steps): 10 s on 4 vCPUs (Intel Xeon).", "PBEsol+U single point with band energies (10 atoms, 320 k-points, bands at 69 k-points, spin-polarised): 7 s on 16 vCPUs (Intel Xeon).", "PBEsol+U single point with band energies, 2 runs (10 atoms, 320 k-points, spin-polarised): 14 s (bands at 19 k-points) and 15 s (bands at 40 k-points) on 4 vCPUs (Intel Xeon).", "PBEsol+U DFPT permittivity and Born charges with their ground state (10 atoms, 108 k-points, further k-points of its own for the field's response, spin-polarised): 13 s on 16 vCPUs (Intel Xeon).", "phono3py and FourPhonon, phonon Boltzmann transport with three-phonon scattering and randomly sampled four-phonon processes, after a fit of force constants to given forces (10 atoms, 1,089 three-phonon q-points): 5.5 min on 16 vCPUs (AMD EPYC).", "Together these used 7.5 vCPU-hours."]}}